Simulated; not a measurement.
{"formula": "Ag2BeGeSe4", "space_group": "I-4", "property": "surface energy and band edges", "of": {"face": "(1 0 1)", "terminations": ["Se, with Be at 0.43 Å beneath it as cut", "Ag, with Se at 0.57 Å beneath it as cut"]}, "method": {"name": "r²SCAN on a slab", "program": "dft"}, "notes": ["The cut breaks 8.4 Ag–Se (2.65 to 2.66 Å) and 2.8 Be–Se (2.24 Å) bonds per nm², for the two new faces together.", "The slab's two sides differ, so its energy and stress are their means, and any pair of numbers is in the order of the terminations.", "The slab is bare and stoichiometric. A learned potential (PET-OMat) chose its cut.", "The remaining notes are on the crystal's structure and ground state.", "r²SCAN puts Cu's and Ag's filled d levels too high, so such a compound's gap is typically 0.6 to 1.1 eV too narrow, and can close."], "caution": "Some of these results are doubtful; see the notes after them.", "values": {"mean_surface_energy_J_per_m2": null, "ionisation_energy_eV": null, "electron_affinity_eV": null}, "structure": {"cell": {"a": 5.937, "c": 10.444}, "sites": [["Ag", "2a", 0, 0, 0], ["Ag", "2c", 0, 0.5, 0.25], ["Be", "2b", 0, 0, 0.5], ["Ge", "2d", 0, 0.5, 0.75], ["Se", "8g", 0.2022, 0.2414, 0.6183]], "relaxed_in": "r²SCAN", "starting_structure": "a calculated one from the Alexandria database", "slab": {"atoms": 32, "thickness_A": 20.6, "surface_cell": {"a": 5.94, "b": 6.7, "gamma": 116.3}}}, "ground_state": {"method": "r²SCAN", "program": "dft", "energy_above_hull_meV_per_atom": 8, "magnetic_order": "none"}, "notes_on_the_results": {"notes": ["As cut, the slab seems to have an electric field inside, from a polar cut or from charge that passes between its sides, and it wasn't relaxed. Another termination of this face needn't have one. Such a field tilts a slab's levels, and makes its energy depend on its thickness. So its figures are unreliable, and none is given as a value."], "on_the_method": {"known_error": "None applies, since it gives no value."}}, "run_times": {"this_property": ["The learned potential PET-OMat, first guess at the structure, which DFT may not use (8 atoms): 7 s on 4 vCPUs (Intel Xeon).", "The learned potential PET-OMat, screening and relaxations of candidate slabs, 4 runs (at most 128 atoms): from 69 s (1 face) to 5.2 min (14 faces) on 16 vCPUs, summing to 10 min.", "r²SCAN single point, 28 runs: from 16 s (32 atoms, 6 k-points, cell with vacuum) to 12 min (96 atoms, 30 k-points, cell with vacuum) on 16 vCPUs (AMD EPYC), summing to 79 min.", "r²SCAN single point, 11 runs: from 14 s (8 atoms, 64 k-points) to 1.8 min (32 atoms, 15 k-points, cell with vacuum) on 4 vCPUs, summing to 6.1 min.", "r²SCAN relaxation in a fixed cell, 5 runs (cell with vacuum): from 40 s (24 atoms, 9 k-points, 6 steps) to 3.5 min (48 atoms, 12 k-points, 7 steps) on 16 vCPUs, summing to 9.0 min.", "HSE06 single point with band energies (8 atoms, 75 k-points, bands at 3 k-points): 24 s on 16 vCPUs (AMD EPYC).", "r²SCAN single point with band energies, 2 runs (8 atoms, bands at 1 k-point): 10 s (75 k-points) and 10 s (4×4×4 k-mesh) on 4 vCPUs (AMD EPYC).", "r²SCAN single point with band energies (48 atoms, 15 k-points, bands at 22 k-points, cell with vacuum): 2.3 min on 16 vCPUs (AMD EPYC).", "HSE06 single point, 2 runs (cell with vacuum): 14 min (24 atoms, 9 k-points) and 20 min (32 atoms, 6 k-points) on 16 vCPUs (AMD EPYC).", "Together these used 36 vCPU-hours.", "These runs were for 8 cuts of its faces together."]}}